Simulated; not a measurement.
{"formula": "KSr2PuO5", "space_group": "Immm", "property": "band gap", "method": {"name": "HSE06, without phonons or spin–orbit coupling", "program": "dft", "known_error": "We have no test on such magnets, and in our tests on four magnetic dioxides of actinides HSE06 missed the measured gap by 0.3 eV on average."}, "notes": ["Whether the gap is direct is judged in the zone of the magnetic cell, which is twice as large as the crystal's primitive cell and folds its bands.", "Spin–orbit coupling, which is left out, splits a partly filled f shell, and may change this gap markedly.", "The remaining notes are on the crystal's structure and ground state.", "A partly filled 5f shell has several states in r²SCAN, and a calculation can end in one that is up to 0.1 eV per atom above the lowest, with another gap and another ranking of the magnetic orders.", "r²SCAN puts the filled 5f levels of plutonium too high and the empty ones too low, so the real gap may be much wider than r²SCAN's, as it was by 1.5 to 2 eV in our tests of three dioxides.", "r²SCAN can choose the wrong magnetic order, or give one to a crystal that really has none."], "caution": "The crystal's structure or ground state is in some doubt; see the notes after the results.", "structure": {"cell": {"a": 4.294, "b": 6.264, "c": 11.768}, "sites": [["K", "2a", 0, 0, 0], ["Sr", "4j", 0.5, 0, 0.2781], ["Pu", "2c", 0.5, 0.5, 0], ["O", "2d", 0.5, 0, 0.5], ["O", "8l", 0, 0.2233, 0.3644]], "relaxed_in": "r²SCAN", "starting_structure": "a calculated one from the Alexandria database"}, "values": {"band_gap_eV": 2.85, "gap_type": "indirect", "least_direct_gap_eV": 2.94, "band_gap_with_spin_orbit_eV": null}, "ground_state": {"method": "r²SCAN", "program": "dft", "energy_above_hull_meV_per_atom": 44, "band_gap_eV": 1.08, "band_gap_with_spin_orbit_eV": 1.06, "magnetic_order": "antiferromagnetic", "kind_of_order_is_decided_in_this_method": false}, "notes_on_the_results": {"notes": ["HSE06 with spin–orbit coupling isn't set up here for magnets. The change that the coupling makes in r²SCAN would leave a gap of 2.83 eV, but what it does to this partly filled shell there needn't hold in HSE06.", "The remaining notes are on the crystal's structure and ground state.", "The ground state's moments on plutonium are the spins alone, without the orbital moments that spin–orbit coupling brings. The real moments on plutonium, and their order, may be quite different, or they may vanish.", "The magnetic order is undecided, since the lowest states are too close to rank with confidence.", "In its magnetic order, a distortion strains the crystal by up to 0.4% and shifts atoms by up to 0.06 Å, which is averaged out in the structure that is given.", "A run with spin–orbit coupling can settle in several states, so it was started both afresh and from the saved density of a run without the coupling. The start from the density gives the values with the coupling, since it ended 83 meV per Pu atom below the fresh start, which had a gap of 0.83 eV. These starts can't rule out a still lower state. Each run that read the density was on the DFT code, and its time includes a repeat of the run that saved it."]}, "run_times": {"this_property": ["HSE06 single point with band energies, 2 runs (18 atoms, 25 k-points, bands at 6 k-points, spin-polarised): 8.6 to 15 min each on 16 vCPUs (Intel Xeon).", "PBEsol+U single point, 2 runs (18 atoms, 15 k-points, spin-polarised): 17 to 24 s each on 4 vCPUs (Intel Xeon).", "PBEsol+U search for the lowest filling of the orbitals (18 atoms, 15 k-points, spin-polarised, light settings): 39 s on 4 vCPUs (AMD EPYC).", "Together these used 6.5 vCPU-hours."]}}